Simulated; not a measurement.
{"formula": "Ba2Ag3Zn2", "space_group": "Cmcm", "property": "relaxed structure and formation energy", "method": {"name": "r²SCAN", "program": "dft", "known_error": "On alloys and other crystals with few anions or none in our tests, it missed measured formation enthalpies by 0.05 eV per atom and volumes by 1.5% on average. Its competing phases and elements may have used any of our builds. Put on one zero, their energies agreed within 0.13 meV per atom in nine of ten, but about one magnetic run in fifty ended in another state."}, "notes": ["A learned potential took the relaxation's first steps, and DFT finished it. No distortion of lower symmetry was looked for, except any that an order of spins or orbitals brings, so the crystal may be unstable against one.", "The hull is built from a list of measured and predicted phases of these elements, in the same method. Most of those were relaxed by a learned potential and then loosely by DFT, which in a few left the potential's cell as it was.", "In our tests the cohesive energies of 22 transition metals missed by 0.4 eV per atom on average, and a compound carries its elements' errors in proportion.", "The states at the Fermi level are averaged over about 0.1 eV.", "A label such as Ba1 counts that element's sites, in the structure's order.", "The formation energy is relative to bcc Ba, fcc Ag and hcp Zn.", "Our list of phases has no other structure of this formula, so none was compared."], "values": {"formation_energy_eV_per_atom": -0.215, "energy_above_hull_meV_per_atom": 64, "cohesive_energy_eV_per_atom": 2.45, "band_gap_eV": 0.0, "states_at_fermi_level_per_eV_per_atom": 0.55, "unenhanced_sommerfeld_coefficient_mJ_per_K2_per_mol_of_atoms": 1.29, "density_g_per_cm3": 6.51, "volume_Å3_per_atom": 26.57, "magnetic_order": "none", "dimensions_of_bonding": 3, "is_polar": false, "nearest_neighbours_Å": {"Zn–Zn": 2.65, "Ag–Zn": 2.73, "Ba–Ag": 3.3}, "neighbours": {"Ba1": "9 Ag (1 at 3.30, 4 at 3.39 and 4 at 3.70 Å) and 4 Zn at 3.72 Å", "Ba2": "6 Ag (2 at 3.33 and 4 at 3.45 Å) and 6 Zn (2 at 3.37 and 4 at 3.47 Å)", "Ag1": "6 Zn (4 at 2.77 and 2 at 3.25 Å) and 3 Ba (1 at 3.30 and 2 at 3.33 Å)", "Ag2": "1 Zn at 2.73 Å, 2 Ag at 2.80 and 2.82 Å and 6 Ba (2 at 3.39, 2 at 3.45 and 2 at 3.70 Å)", "Zn": "1 Zn at 2.65 Å, 4 Ag (1 at 2.73, 2 at 2.77 and 1 at 3.25 Å) and 5 Ba (1 at 3.37, 2 at 3.47 and 2 at 3.72 Å)"}, "lowest_mixture_of_other_formulas": [{"formula": "BaAg2", "space_group": "P6/mmm", "share_of_atoms": 0.6, "formation_energy_eV_per_atom": -0.291, "structure_is_from": "the Materials Project"}, {"formula": "BaZn5", "space_group": "Cmcm", "share_of_atoms": 0.343, "formation_energy_eV_per_atom": -0.26, "structure_is_from": "the Materials Project"}, {"formula": "BaAg", "space_group": "Pnma", "share_of_atoms": 0.057, "formation_energy_eV_per_atom": -0.267, "structure_is_from": "the Materials Project"}], "energy_above_that_mixture_meV_per_atom": 64}, "structure": {"cell": {"a": 4.653, "b": 20.65, "c": 7.741}, "sites": [["Ba", "4c", 0, 0.0587, 0.25], ["Ba", "4c", 0, 0.8338, 0.25], ["Ag", "4c", 0, 0.2186, 0.25], ["Ag", "8f", 0, 0.4367, 0.069], ["Zn", "8f", 0, 0.3164, 0.5786]], "relaxed_in": "r²SCAN", "before_relaxation": {"source": "a calculated one from the Alexandria database", "space_group": "Cmcm", "cell": {"a": 4.684, "b": 20.92, "c": 7.855}, "sites": [["Ba", "4c", 0, 0.0566, 0.25], ["Ba", "4c", 0, 0.8339, 0.25], ["Ag", "4c", 0, 0.2179, 0.25], ["Ag", "8f", 0, 0.4369, 0.0691], ["Zn", "8f", 0, 0.3172, 0.5775]]}}, "notes_on_the_results": {"notes": ["The BaAg₂ in the mixture lies 7 meV per atom below a measured form, which is in space group Imma (COD 2009180).", "No lower state came from starting with parallel spins."]}, "run_times": {"relaxation_and_ground_state": ["The learned potential PET-MAD, first guess at the structure, which DFT may not use (14 atoms): 9 s on 4 vCPUs (AMD EPYC).", "r²SCAN single point, 2 runs (14 atoms): 23 s (135 k-points, light settings) and 34 s (36 k-points, spin-polarised) on 4 vCPUs (Intel Xeon).", "r²SCAN single point, 3 runs (14 atoms): from 10 s (135 k-points, spin-polarised, light settings) to 15 s (288 k-points) on 16 vCPUs (Intel Xeon), summing to 35 s.", "r²SCAN relaxation (14 atoms, 135 k-points, 4 steps): 15 s on 16 vCPUs (Intel Xeon).", "r²SCAN single point with band energies (14 atoms, 120 k-points, bands at 152 k-points): 16 s on 16 vCPUs (AMD EPYC).", "Together these used 22 vCPU-minutes."]}}